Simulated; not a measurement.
{"series": "Capture at the levels of Bi_Ge–P_Ge in germanium", "what_changes": "the charge", "about": "These values are gathered from the members' own records, and the series may have further members that aren't given here. A pair of members is compared in the methods that have both. The methods disagree on it if two put it in opposite orders, each by more than any stated margin, and it's otherwise too close to tell if one is within that margin. Signs are counted likewise. A percentage is null where the mean size is within the margin. Agreement between methods doesn't show that they're right.", "quantities": [{"quantity": "the level above the valence band, in eV", "methods_and_checks": ["DFT, in supercells of 120 to 224 sites, with the screened hybrid HSE06, r²SCAN with 1/ε∞ of exact exchange (DD-r²SCAN), the middle-range hybrid HISS and plain r²SCAN. Each has its own band edges and its own curves, along the line between the two charges' minima. A small v is a vacancy. HSE06's levels passed their lab check, missing 55 measured ones, mostly in Si, Ge and GaN, by 0.13 eV on average (10% of the gap), while HISS's and r²SCAN's failed it. HSE06's differences within a host missed by 0.14 eV, nearly their own mean size, its only three in oxides were about 0.4 eV too shallow, and no gate oxide or silicon nitride was checked."], "members": [{"member": "(+2/+1)", "note": "+1 is never the stable charge. Its own record has further notes.", "HSE06": 0.33, "HISS": 0.49, "r²SCAN": 0.09}, {"member": "(+1/0)", "note": "+1 is never the stable charge. Its own record has further notes. In Bi_Ge–P_Ge(0), P has left its site.", "HISS": 0.41, "r²SCAN": 0.08}]}, {"quantity": "the mean of the two charges' relaxation energies, in eV", "methods_and_checks": ["DFT, in supercells of 120 to 224 sites, with the screened hybrid HSE06, r²SCAN with 1/ε∞ of exact exchange (DD-r²SCAN), the middle-range hybrid HISS and plain r²SCAN. Each has its own band edges and its own curves, along the line between the two charges' minima. A small v is a vacancy. These missed their lab check: 20 in HSE06, mostly in GaN, were too large by 0.17 eV on average (53% of their mean), as an offset and not a factor, though changes within a host were good to 28%."], "members": [{"member": "(+2/+1)", "note": "+1 is never the stable charge. Its own record has further notes. HSE06's, DD-r²SCAN's, HISS's and r²SCAN's rest on an extended curve."}, {"member": "(+1/0)", "note": "+1 is never the stable charge. Its own record has further notes. In Bi_Ge–P_Ge(0), P has left its site. HSE06's, DD-r²SCAN's and r²SCAN's rest on an extended curve."}]}, {"quantity": "the classical barrier to capturing an electron, in eV, where the level is in the gap and the curves give one under 2.5", "methods_and_checks": ["DFT, in supercells of 120 to 224 sites, with the screened hybrid HSE06, r²SCAN with 1/ε∞ of exact exchange (DD-r²SCAN), the middle-range hybrid HISS and plain r²SCAN. Each has its own band edges and its own curves, along the line between the two charges' minima. A small v is a vacancy. These missed their lab check: half of 16 in HSE06 were 0.12 to 2.3 eV where the measured activation energy is under 0.09, so a high one doesn't show that the real capture is slow."], "members": [{"member": "(+2/+1)", "note": "+1 is never the stable charge. Its own record has further notes. HSE06's is 0.2 to 0.3, by where the extension begins. DD-r²SCAN's, HISS's and r²SCAN's rest on an extended curve."}, {"member": "(+1/0)", "note": "+1 is never the stable charge. Its own record has further notes. In Bi_Ge–P_Ge(0), P has left its site. HSE06's, DD-r²SCAN's, HISS's and r²SCAN's rest on an extended curve.", "HSE06": 0.07, "DD-r²SCAN": 0.02, "r²SCAN": 0.01}]}, {"quantity": "the classical barrier to capturing a hole, in eV, where the level is in the gap and the curves give one under 2.5", "methods_and_checks": ["DFT, in supercells of 120 to 224 sites, with the screened hybrid HSE06, r²SCAN with 1/ε∞ of exact exchange (DD-r²SCAN), the middle-range hybrid HISS and plain r²SCAN. Each has its own band edges and its own curves, along the line between the two charges' minima. A small v is a vacancy. These missed their lab check: half of 16 in HSE06 were 0.12 to 2.3 eV where the measured activation energy is under 0.09, so a high one doesn't show that the real capture is slow."], "members": [{"member": "(+2/+1)", "note": "+1 is never the stable charge. Its own record has further notes.", "HSE06": 0.01, "DD-r²SCAN": 0.0, "HISS": 0.03, "r²SCAN": 0.0}, {"member": "(+1/0)", "note": "+1 is never the stable charge. Its own record has further notes. In Bi_Ge–P_Ge(0), P has left its site.", "DD-r²SCAN": 0.09, "HISS": 0.04}]}]}